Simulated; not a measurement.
{"series": "XPS lines: the passivants of one O vacancy (at O253, a vacancy of O) in a stack of SiO₂ on the polar faces of 4H-SiC, by the passivant", "what_changes": "the passivant. The atom with the hole differs too, as each member says", "about": "These values are gathered from the members' own records, and the series may have further members that aren't given here. A pair of members is compared in the methods that have both. The methods disagree on it if two put it in opposite orders, each by more than any stated margin, and it's otherwise too close to tell if one is within that margin. Signs are counted likewise. A percentage is null where the mean size is within the margin. Agreement between methods doesn't show that they're right.", "quantities": [{"quantity": "the change that the defect makes in an atom's O 1s binding energy, in eV, with the defect in charge 0", "methods_and_checks": ["XPS binding energies by ΔSCF in VASP 6.6.1, with plane waves to 420 eV and PAW potentials, in the screened hybrid HSE06, the meta-GGA r²SCAN and the GGA PBEsol, each self-consistent. A binding energy is the total energy with one core electron taken from one atom, less the ground state's, with the atoms held. The valence electrons relax about the hole. The hole is spherical and has no spin, and the other core electrons are frozen, so there are no multiplets, spin–orbit splittings, satellites or widths. The structures were relaxed beforehand in our DFT code's HSE06. The runs have the one k-point (¼, ¼, ¼). The electron leaves the cell, and the hole's periodic images are removed by this study's own solution of Komsa and Pasquarello's model, with the layers' calculated optical permittivities. That leaves a lone hole at its nearest interface, with the thick layer on each side going on for ever, and with any layer of under 8.5 Å between them as it is. No layer has free carriers. The defect has the lowest form that a search found near its site, from starts that were built by rule or proposed by learned potentials. It's named as it was built, and its bonds show what it became. Only a few of the added and near atoms have a hole. Most near ones were picked for a bond to an added atom or for the largest change of their potential in our DFT code, so they aren't typical. Each charge has the spin that a search for lower electronic states found in our DFT code, and keeps it with the hole. Of the charges that stayed at the defect, those given are up to three that HSE06 has lowest as the Fermi level crosses the gap of 4H-SiC, with the one at its top, and the neutral one of a bare O vacancy. None under −4 was tried, and those over +4 only for some impurities and added protons. The defect's own images are removed by that model too, with static permittivities, and its cell is lined up with the clean stack at the far atoms. Each binding energy is calculated as a difference from the same line in a gas, and put on an absolute scale by the measured O 1s at 539.9 eV in H₂O (as given in Huang, J. Chem. Theory Comput., 20, 7990, 2024). A shift uses no measured value. The valence edge of 4H-SiC is its bulk's, at the layer's middle in the clean stack, in each functional's own bands, and a crystal's includes spin–orbit coupling. Its distance from this cell's last filled level is our DFT code's, with r²SCAN's for PBEsol. A measurement from the Fermi level is higher by that level's height over the edge. Against measurements, this study's HSE06 values (r²SCAN's at metals) were off on average by 0.32 eV (28.4%) in 55 shifts of atoms at interfaces or defects (with the right sign in 50 of the 51 of 0.3 eV or more), 0.33 eV (12.1%) in 16 shifts between layers (with the right sign in 16 of the 16 of 0.3 eV or more) and 0.42 eV (42% of a typical shift of 1 eV) in 38 lines counted from another element's or from a metal's Fermi level. Our marks are 25% with nine right signs in ten for each of the first two groups, and 0.5 eV for the third. By those, the first misses. Without GeO₂'s values, whose miss led us to change Ge's PAW file, the first group was 0.29 eV (26.6%) off, and the first misses. 49 more measured values have no calculated one. A measured peak's assignment to a bonding is itself often inferred, and some were measured on another shell, as Ga's and Ge's 3d. Of the shifts in the first two groups, O's 12 were 0.50 eV (32.1%) off. As a test of the frozen core, HSE06's shifts between gas molecules were set against all-electron ΔSCF in PySCF: O 1s was, on average over 15 shifts, 0.02 eV (1%) off. Each value is one atom's, in one small model, and atoms of one bonding differ by a few tenths of an eV in a glass. The core is frozen but for the hole."], "members": [{"member": "a vacancy of O, with 2 H (built at O253), 1.0 Å into the amorphous SiO₂ from interface 1: O232, 3.1 Å from the defect's centre, with bonds to two Si", "HSE06": -0.16, "r²SCAN": -0.15, "PBEsol": -0.15}, {"member": "a vacancy of O, with F (built at O253), 1.0 Å into the amorphous SiO₂ from interface 1: O241, 3.5 Å from the defect's centre, with bonds to two Si", "HSE06": 0.05, "r²SCAN": 0.05, "PBEsol": 0.04}], "agreement": {"margin": 0.1, "all methods": {"on_each_member's_sign": {"agree": 1, "disagree": 0, "too_close_to_tell": 1}, "on_each_pair's_order": {"agree": 1, "disagree": 0}}, "r²SCAN against HSE06": {"on_each_member's_sign": {"agree": 1, "disagree": 0, "too_close_to_tell": 1}, "on_each_pair's_order": {"agree": 1, "disagree": 0}, "mean_difference": 0.005, "mean_absolute_difference_as_percent_of_the_mean_size": 4.8, "mean_absolute_difference_in_changes_between_members_as_percent_of_their_mean_size": 4.8}, "PBEsol against HSE06": {"on_each_member's_sign": {"agree": 1, "disagree": 0, "too_close_to_tell": 1}, "on_each_pair's_order": {"agree": 1, "disagree": 0}, "mean_difference": 0.0, "mean_absolute_difference_as_percent_of_the_mean_size": 9.5, "mean_absolute_difference_in_changes_between_members_as_percent_of_their_mean_size": 9.5}}}, {"quantity": "the change that the defect makes in an atom's Si 2p binding energy, in eV, with the defect in charge 0", "methods_and_checks": ["XPS binding energies by ΔSCF in VASP 6.6.1, with plane waves to 420 eV and PAW potentials, in the screened hybrid HSE06, the meta-GGA r²SCAN and the GGA PBEsol, each self-consistent. A binding energy is the total energy with one core electron taken from one atom, less the ground state's, with the atoms held. The valence electrons relax about the hole. The hole is spherical and has no spin, and the other core electrons are frozen, so there are no multiplets, spin–orbit splittings, satellites or widths. The structures were relaxed beforehand in our DFT code's HSE06. The runs have the one k-point (¼, ¼, ¼). The electron leaves the cell, and the hole's periodic images are removed by this study's own solution of Komsa and Pasquarello's model, with the layers' calculated optical permittivities. That leaves a lone hole at its nearest interface, with the thick layer on each side going on for ever, and with any layer of under 8.5 Å between them as it is. No layer has free carriers. The defect has the lowest form that a search found near its site, from starts that were built by rule or proposed by learned potentials. It's named as it was built, and its bonds show what it became. Only a few of the added and near atoms have a hole. Most near ones were picked for a bond to an added atom or for the largest change of their potential in our DFT code, so they aren't typical. Each charge has the spin that a search for lower electronic states found in our DFT code, and keeps it with the hole. Of the charges that stayed at the defect, those given are up to three that HSE06 has lowest as the Fermi level crosses the gap of 4H-SiC, with the one at its top, and the neutral one of a bare O vacancy. None under −4 was tried, and those over +4 only for some impurities and added protons. The defect's own images are removed by that model too, with static permittivities, and its cell is lined up with the clean stack at the far atoms. Each binding energy is calculated as a difference from the same line in a gas, and put on an absolute scale by the measured Si 2p at 107.3 eV in SiH₄ (as given in Ozaki, arXiv:1607.05544, 2016). A shift uses no measured value. The valence edge of 4H-SiC is its bulk's, at the layer's middle in the clean stack, in each functional's own bands, and a crystal's includes spin–orbit coupling. Its distance from this cell's last filled level is our DFT code's, with r²SCAN's for PBEsol. A measurement from the Fermi level is higher by that level's height over the edge. Against measurements, this study's HSE06 values (r²SCAN's at metals) were off on average by 0.32 eV (28.4%) in 55 shifts of atoms at interfaces or defects (with the right sign in 50 of the 51 of 0.3 eV or more), 0.33 eV (12.1%) in 16 shifts between layers (with the right sign in 16 of the 16 of 0.3 eV or more) and 0.42 eV (42% of a typical shift of 1 eV) in 38 lines counted from another element's or from a metal's Fermi level. Our marks are 25% with nine right signs in ten for each of the first two groups, and 0.5 eV for the third. By those, the first misses. Without GeO₂'s values, whose miss led us to change Ge's PAW file, the first group was 0.29 eV (26.6%) off, and the first misses. 49 more measured values have no calculated one. A measured peak's assignment to a bonding is itself often inferred, and some were measured on another shell, as Ga's and Ge's 3d. Of the shifts in the first two groups, Si's 36 were 0.20 eV (10.8%) off. As a test of the frozen core, HSE06's shifts between gas molecules were set against all-electron ΔSCF in PySCF: Si 2p was, on average over 5 shifts, 0.26 eV (12%) too large. Each value is one atom's, in one small model, and atoms of one bonding differ by a few tenths of an eV in a glass. The core is frozen but for the hole."], "members": [{"member": "a vacancy of O, with 2 H (built at O253), 1.0 Å into the amorphous SiO₂ from interface 1: Si169, bonded to the added H, with bonds to three C and one H", "HSE06": -0.82, "r²SCAN": -0.83, "PBEsol": -0.78}, {"member": "a vacancy of O, with 2 H (built at O253), 1.0 Å into the amorphous SiO₂ from interface 1: Si215, bonded to the added H, with bonds to three O and one H", "HSE06": -0.85, "r²SCAN": -0.86, "PBEsol": -0.81}, {"member": "a vacancy of O, with F (built at O253), 1.0 Å into the amorphous SiO₂ from interface 1: Si169, 2.2 Å from the defect's centre, with bonds to three C", "HSE06": -0.73, "r²SCAN": -0.74, "PBEsol": -0.64}, {"member": "a vacancy of O, with F (built at O253), 1.0 Å into the amorphous SiO₂ from interface 1: Si215, bonded to the added F, with bonds to three O and one F", "HSE06": 0.77, "r²SCAN": 0.75, "PBEsol": 0.66}], "agreement": {"margin": 0.1, "all methods": {"on_each_member's_sign": {"agree": 4, "disagree": 0}, "on_each_pair's_order": {"agree": 4, "disagree": 0, "too_close_to_tell": 2}}, "r²SCAN against HSE06": {"on_each_member's_sign": {"agree": 4, "disagree": 0}, "on_each_pair's_order": {"agree": 4, "disagree": 0, "too_close_to_tell": 2}, "mean_difference": -0.0125, "mean_absolute_difference_as_percent_of_the_mean_size": 1.6, "mean_absolute_difference_in_changes_between_members_as_percent_of_their_mean_size": 0.6}, "PBEsol against HSE06": {"on_each_member's_sign": {"agree": 4, "disagree": 0}, "on_each_pair's_order": {"agree": 4, "disagree": 0, "too_close_to_tell": 2}, "mean_difference": 0.015, "mean_absolute_difference_as_percent_of_the_mean_size": 8.8, "mean_absolute_difference_in_changes_between_members_as_percent_of_their_mean_size": 12.1}}}]}